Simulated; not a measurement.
{"formula": "Ca2MgSbN", "space_group": "P4/mmm", "property": "Seebeck coefficient against doping and temperature", "of": {"carriers": "holes"}, "method": {"name": "Boltzmann equation at a constant relaxation time, on HSE06's bands with spin–orbit coupling, as our own script fitted them to its levels and r²SCAN's", "program": "The DFT code and BoltzTraP2 26.3.1", "known_error": "In our tests on five undoped semimetals at 300 K, it had the wrong sign in two, and missed the measured coefficients by 8 to 79 μV/K, while it gave another, Fe₂VAl, a false gap of about 1 eV. In later tests with the DFT code on ScAs and WSi₂, whose bands overlap by over 1 eV, it had the right signs, and missed their small coefficients by up to 7 μV/K. In our tests on 16 doped crystals with gaps under 1 eV in r²SCAN, it missed 66 measured coefficients by 20 μV/K in the median, and nine in ten by under 70."}, "notes": ["BoltzTraP2 interpolated the bands from 180 k-points that symmetry leaves distinct, and misses further points near the edges by about 1 meV.", "Each mass is that of one parabolic band with as many holes and the same conductivity or Seebeck coefficient. Those are of the holes alone, and count the undoped crystal's own among them.", "The values without an axis are for grains of all orientations side by side.", "While one sign of carrier conducts, the coefficient depends on how the relaxation time changes with energy, and not on its length. The second set of values has scattering in proportion to the density of states, which in doped crystals missed measurements by more, nearly always falling short, and sometimes had the wrong sign.", "The highest power factor is sought among the dopings of 10¹⁷ to 10²¹ per cm³ that give the coefficient the carriers' own sign, and leave the Fermi level within 0.5 eV of the gap.", "Doping only moves the Fermi level in the static crystal's bands, which is crude at 10²¹ per cm³. Phonon drag and polarons are left out, and whether the crystal can be so doped or so heated isn't calculated."], "caution": "Some of these results are doubtful; see the notes after them.", "values": {"net_doping_per_cm3": [1e+18, 1e+19, 1e+20, 1e+21], "seebeck_coefficient_microvolt_per_K": {"300 K": [95, 157, 46, null], "600 K": [34, 113, 87, null], "900 K": [24, 67, 118, null]}, "seebeck_coefficient_with_scattering_by_density_of_states_microvolt_per_K": {"300 K": [-5, 112, 26, null], "600 K": [-37, 28, 48, null], "900 K": [-38, -13, 54, null]}, "seebeck_coefficient_by_axis_microvolt_per_K": {"a": {"300 K": [-35, 130, 36, null], "600 K": [-87, -2, 78, null], "900 K": [-89, -56, 100, null]}, "c": {"300 K": [219, 170, 49, null], "600 K": [167, 189, 90, null], "900 K": [146, 167, 124, null]}}, "conductivity_over_relaxation_time_1e18_per_ohm_m_s": {"300 K": [0.58, 1.7, 12, null], "600 K": [2.0, 2.4, 11, null], "900 K": [3.7, 3.9, 11, null]}, "conductivity_over_relaxation_time_by_axis_1e18_per_ohm_m_s": {"a": {"300 K": [0.42, 0.85, 4.3, null], "600 K": [1.6, 1.4, 4.2, null], "900 K": [2.9, 2.6, 4.2, null]}, "c": {"300 K": [0.89, 3.5, 26, null], "600 K": [2.9, 4.3, 25, null], "900 K": [5.4, 6.4, 24, null]}}, "undoped_seebeck_coefficient_microvolt_per_K": {"300 K": 36, "600 K": 23, "900 K": 19}, "undoped_seebeck_coefficient_with_scattering_by_density_of_states_microvolt_per_K": {"300 K": -45, "600 K": -44, "900 K": -41}, "undoped_seebeck_coefficient_by_axis_microvolt_per_K": {"a": {"300 K": -91, "600 K": -95, "900 K": -92}, "c": {"300 K": 194, "600 K": 161, "900 K": 142}}, "undoped_conductivity_over_relaxation_time_1e18_per_ohm_m_s": {"300 K": 0.54, "600 K": 2.0, "900 K": 3.7}, "undoped_conductivity_over_relaxation_time_by_axis_1e18_per_ohm_m_s": {"a": {"300 K": 0.45, "600 K": 1.6, "900 K": 2.9}, "c": {"300 K": 0.72, "600 K": 2.7, "900 K": 5.3}}, "undoped_carriers_of_each_sign_per_cm3": {"300 K": 1.6e+18, "600 K": 7e+18, "900 K": 1.5e+19}, "fermi_level_below_the_valence_band_top_eV": {"300 K": [-0.03, 0.02, 0.18, null], "600 K": [-0.05, -0.01, 0.17, null], "900 K": [-0.06, -0.03, 0.15, null]}, "conductivity_mass_in_electron_masses": {"300 K": [0.16, 0.17, 0.25, null], "600 K": [0.2, 0.2, 0.25, null], "900 K": [0.23, 0.23, 0.27, null]}, "seebeck_mass_in_electron_masses": {"300 K": [0.36, 0.34, 0.33, null], "600 K": [0.33, 0.33, 0.34, null], "900 K": [0.34, 0.34, 0.35, null]}, "highest_power_factor_over_relaxation_time_1e10_W_per_m_K2_s": {"300 K": 4.4, "600 K": 9.0, "900 K": 15}, "doping_at_that_power_factor_per_cm3": {"300 K": 1e+19, "600 K": 6e+19, "900 K": 1e+20}, "seebeck_coefficient_at_that_power_factor_microvolt_per_K": {"300 K": 138, "600 K": 112, "900 K": 105}, "gap_of_these_bands_eV": 0.05}, "structure": {"cell": {"a": 4.897, "c": 4.31}, "sites": [["Ca", "2e", 0, 0.5, 0.5], ["Mg", "1a", 0, 0, 0], ["Sb", "1c", 0.5, 0.5, 0], ["N", "1b", 0, 0, 0.5]], "relaxed_in": "r²SCAN", "starting_structure": "a calculated one from the Alexandria database"}, "ground_state": {"method": "r²SCAN", "program": "dft", "energy_above_hull_meV_per_atom": 34, "magnetic_order": "none"}, "notes_on_the_results": {"notes": ["The bands are r²SCAN's, corrected by a fit to HSE06's own levels at 49 k-points. Near the edges the fit misses a point that is left out of it by about 6 meV, on average.", "The bands have a gap of 0.05 eV, against a gap of 0.03 eV in r²SCAN with spin–orbit coupling. A narrow gap or an overlap can change much with the method, and these results with it.", "Within 0.3 eV of their top, the valence bands have maxima at a point near k = (0.07, 0, 0) (one valley). Here k is in the reciprocal axes of the conventional cell. Valleys with a barrier of under 15 meV between them count as one.", "If the real crystal has a gap, even HSE06 may leave it too narrow or closed, since the structure was relaxed without one, which can move the bonds that set it.", "The undoped crystal's own electrons and holes change the coefficient by 10 μV/K or more up to 10¹⁹ per cm³ at 300 K, up to 10¹⁹ at 600 K and up to 10¹⁹ at 900 K, and the second set's often at heavier doping and lower temperature too. Those values hang on the gap, and on giving electrons and holes the same relaxation time.", "The undoped values hang on the gap, and the coefficient above all on the assumption that electrons and holes have the same relaxation time. At 300, 600 and 900 K the two sets disagree even in its sign, so the bands alone don't settle it.", "A null Seebeck coefficient at one doping is where the Fermi level would lie over 0.5 eV beyond the gap, which wasn't calculated.", "The remaining notes are on the crystal's structure and ground state.", "The ground state's bands, in r²SCAN, touch or overlap only slightly, and that functional can close a real gap."]}, "run_times": {"this_property": ["r²SCAN+SOC single point with band energies, 4 runs (5 atoms, 180 k-points): from 12 s (bands at 9 k-points) to 18 s (bands at 41 k-points) on 4 vCPUs, summing to 62 s.", "r²SCAN+SOC single point with band energies, 2 runs (5 atoms, 180 k-points): 7 s (bands at 69 k-points) and 9 s (bands at 81 k-points) on 16 vCPUs.", "Gaussian-process model of a hybrid's correction to the bands, 3 runs: 1 s each on 4 vCPUs (AMD EPYC), summing to 3 s.", "HSE06+SOC single point with band energies, 2 runs (5 atoms, 5×5×5 k-mesh, light settings): 40 s (bands at 13 k-points) and 41 s (bands at 18 k-points) on 16 vCPUs (AMD EPYC).", "BoltzTraP2, band interpolation and Boltzmann transport (5 atoms, 4 bands, 180 irreducible k-points): 9 s on 4 vCPUs (AMD EPYC).", "BoltzTraP2, band interpolation and search for valleys (5 atoms, 4 bands, 180 irreducible k-points): 8 s on 4 vCPUs (AMD EPYC).", "Together these used 31 vCPU-minutes."]}}